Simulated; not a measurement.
{"formula": "Cs2U3ReO12", "space_group": "R-3m", "property": "relaxed structure and formation energy", "method": {"name": "r²SCAN+U (U = 1 eV on uranium)", "program": "dft", "known_error": "On oxides and halides of Ce and uranium in our tests, it missed measured formation enthalpies by 0.04 eV per atom on average."}, "notes": ["A learned potential took the relaxation's first steps, and DFT finished it. No distortion of lower symmetry was looked for, except any that an order of spins or orbitals brings, so the crystal may be unstable against one.", "The values with spin–orbit coupling rest on a further run, with no atom moved and the spins started along c. All the others leave it out.", "The hull is built from a list of measured and predicted phases of these elements, in the same method. Most of those were relaxed by a learned potential and then loosely by DFT, which in a few left the potential's cell as it was.", "The energies of the metals with a U, and of O₂, F₂ and Cl₂, each have a shift that is fitted to measured formation enthalpies.", "A label such as O1 counts that element's sites, in the structure's order.", "Our list of phases has no other structure of this formula, so none was compared.", "The moments on uranium are the spins alone, without the orbital moment, which opposes the spin and is usually as large or larger. The real moments on uranium, and their order, may be quite different, or they may vanish.", "Uranium has no stable isotope, so this crystal is radioactive.", "Its gap is called direct or indirect in the zone of the magnetic cell, which is twice as large as the crystal's primitive cell and folds its bands.", "The formation energy isn't corrected for spin–orbit coupling.", "In our tests on UO₂, CeO₂ and CeF₃, the gap in r²SCAN+U was about 1 to 3 eV too narrow (against the measured gaps in Chen and Kaltsoyannis, J. Phys. Chem. C 126, 11426, 2022; Lukens et al., Chemical Science, 2023; and Itoh et al., Journal of Luminescence, 2009).", "With spin–orbit coupling a gap in r²SCAN+U is usually too narrow, so it needn't be nearer the real one than the gap without.", "r²SCAN+U can choose the wrong magnetic order, or give one to a crystal that really has none."], "caution": "Some of these results are doubtful; see the notes after them.", "values": {"formation_energy_eV_per_atom": -2.892, "energy_above_hull_meV_per_atom": 40, "band_gap_eV": 1.26, "gap_is_direct": true, "least_direct_gap_eV": 1.26, "density_g_per_cm3": 6.68, "volume_Å3_per_atom": 18.76, "magnetic_order": "antiferromagnetic", "kind_of_order_is_decided_in_this_method": false, "net_moment_μB_per_formula_unit": 0.0, "band_gap_with_spin_orbit_eV": 1.0, "dimensions_of_bonding": 3, "is_polar": false, "nearest_neighbours_Å": {"Re–O": 1.87, "U–O": 2.12, "Cs–O": 3.35}, "neighbours": {"Cs": "18 O at 3.35 to 4.01 Å", "U": "6 O (4 at 2.12 and 2 at 2.21 Å) [UO₆ octahedron]", "Re": "6 O at 1.87 Å [ReO₆ octahedron]", "O1": "1 Re at 1.87 Å, 1 U at 2.21 Å and 1 Cs at 3.55 Å", "O2": "2 U at 2.12 Å (136° apart) and 3 Cs (1 at 3.35, 1 at 3.89 and 1 at 3.98 Å)"}, "shortest_distances_of_other_pairs_Å": {"U–Re": 3.88, "U–U": 3.93}, "lowest_mixture_of_other_formulas": [{"formula": "CsU2O6", "space_group": "P-1", "share_of_atoms": 0.5, "formation_energy_eV_per_atom": -3.194, "structure_is_from": "the Materials Project"}, {"formula": "CsReO4", "space_group": "Pnma", "share_of_atoms": 0.333, "formation_energy_eV_per_atom": -2.154, "structure_is_from": "the Materials Project"}, {"formula": "UO2", "space_group": "Cmce", "share_of_atoms": 0.167, "formation_energy_eV_per_atom": -3.696, "structure_is_from": "our own calculations"}], "energy_above_that_mixture_meV_per_atom": 40}, "structure": {"cell": {"a": 7.87, "c": 18.891}, "sites": [["Cs", "6c", 0, 0, 0.3766], ["U", "9d", 0.5, 0, 0.5], ["Re", "3a", 0, 0, 0], ["O", "18h", 0.1127, 0.8873, 0.9439], ["O", "18h", 0.1281, 0.8719, 0.1928]], "relaxed_in": "r²SCAN+U (U = 1 eV on uranium)", "before_relaxation": {"source": "a calculated one from the Alexandria database", "space_group": "R-3m", "cell": {"a": 7.923, "c": 18.542}, "sites": [["Cs", "6c", 0, 0, 0.3726], ["U", "9d", 0.5, 0, 0.5], ["Re", "3a", 0, 0, 0], ["O", "18h", 0.1172, 0.8828, 0.9394], ["O", "18h", 0.1273, 0.8727, 0.193]]}}, "notes_on_the_results": {"notes": ["Through its 6 O, U shares corners with 4 U (U–O–U 136°) and 2 Re. Through its 6 O, Re shares corners with 6 U. That count leaves out Cs.", "The formation energy is relative to bcc Cs, uranium's fitted energy, hcp Re and O₂'s fitted energy.", "The magnetic order is undecided, since the lowest states are too close to rank with confidence.", "The gap depends on the order: in r²SCAN+U and on the same k-points, another state, with a net moment of 1.0 μB per formula unit, has a gap that is 0.05 eV narrower.", "Occupations of the f shells' natural orbitals, out of 1 for each spin, with U = 1 eV on uranium: U, majority 1.00, 0.25, 0.24, 0.17, 0.09, 0.07 × 2 and minority 0.19, 0.18, 0.13, 0.08, 0.07 × 2, 0.00. These 5f orbitals are found without spin–orbit coupling, which would mix them, so the real states are combinations of them.", "The electrons with a U may settle in several states, and this is the lowest that a search found in this cell.", "Its band edges weren't searched for again with spin–orbit coupling, so its gap with that may be too wide."]}, "run_times": {"relaxation_and_ground_state": ["The learned potential PET-OMat, first guess at the structure, which DFT may not use (18 atoms): 12 s on 4 vCPUs (Intel Xeon).", "r²SCAN+U single point, 14 runs (18 atoms): from 57 s to 3.1 min (both of those: 3×3×3 k-mesh, spin-polarised) on 4 vCPUs (Intel Xeon), summing to 22 min.", "r²SCAN+U single point, 7 runs (light settings): from 37 s (36 atoms, 15 k-points, spin-polarised) to 2.7 min (36 atoms, 18 k-points, spin-polarised) on 16 vCPUs (Intel Xeon), summing to 6.9 min.", "r²SCAN+U search for the lowest filling of the orbitals, 2 runs (spin-polarised, light settings): 60 s (36 atoms, 4 k-points) and 12 min (18 atoms, 2×2×2 k-mesh) on 4 vCPUs (Intel Xeon).", "r²SCAN+U relaxation, 6 runs (spin-polarised): from 80 s (18 atoms, 3×3×3 k-mesh, 4 steps) to 20 min (18 atoms, 5×5×5 k-mesh, 17 steps) on 16 vCPUs (Intel Xeon), summing to 33 min.", "r²SCAN+U single point with band energies, 3 runs (36 atoms, spin-polarised): from 81 s (15 k-points, bands at 10 k-points) to 17 min (64 k-points, bands at 94 k-points) on 16 vCPUs (Intel Xeon), summing to 29 min.", "r²SCAN+U+SOC single point with band energies (36 atoms, 15 k-points, bands at 10 k-points): 17 min on 16 vCPUs (Intel Xeon).", "Together these used 25 vCPU-hours."]}}